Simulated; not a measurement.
{"formula": "La2Pd5Zn4", "space_group": "Fmmm", "property": "electric field gradients and quadrupole couplings", "method": {"name": "r²SCAN", "program": "our DFT code", "known_error": "In our tests on 74 crystals, 83 quadrupole couplings of various elements lay typically 10% from the measured ones, and within 25% four times in five, though small ones can be far off."}, "notes": ["The gradients are for atoms at rest. Vzz is the tensor's principal value of largest size. A coupling is the size of eQVzz/h, for the isotope's tabulated quadrupole moment Q (Stone, IAEA, INDC(NDS)-0833, 2021). A site's number counts its element's sites in the structure's order."], "caution": "Some of these results are doubtful; see the notes after them.", "values": {"sites": {"La": {"Vzz_1e21_V_per_m2": -6.94, "asymmetry": 0.9, "Vzz_axis": "along b (towards a neighbouring Zn)", "isotope": "139La", "quadrupole_coupling_size_MHz": 34.6, "highest_NQR_line_MHz": 6.76}, "Pd1": {"Vzz_1e21_V_per_m2": -6.73, "asymmetry": 0.51, "isotope": "105Pd", "quadrupole_coupling_size_MHz": 107, "highest_NQR_line_MHz": 30.8}, "Pd2": {"Vzz_1e21_V_per_m2": -10.2, "asymmetry": 0.01, "isotope": "105Pd", "quadrupole_coupling_size_MHz": 163, "highest_NQR_line_MHz": 48.9}, "Pd3": {"Vzz_1e21_V_per_m2": 10.9, "asymmetry": 0.83, "isotope": "105Pd", "quadrupole_coupling_size_MHz": 174, "highest_NQR_line_MHz": 47.5}, "Zn": {"Vzz_1e21_V_per_m2": -7.08, "asymmetry": 0.18, "isotope": "67Zn", "quadrupole_coupling_size_MHz": 20.9, "highest_NQR_line_MHz": 6.23}}}, "structure": {"cell": {"a": 5.703, "b": 9.426, "c": 15.54}, "sites": [["La", "8i", 0, 0, 0.3676], ["Pd", "4a", 0, 0, 0], ["Pd", "8e", 0.25, 0.25, 0], ["Pd", "8f", 0.25, 0.25, 0.25], ["Zn", "16m", 0, 0.1562, 0.1292]], "relaxed_in": "r²SCAN", "starting_structure": "a calculated one from the Alexandria database"}, "ground_state": {"method": "r²SCAN", "program": "our DFT code", "energy_above_hull_meV_per_atom": 40, "magnetic_order": "none"}, "notes_on_the_results": {"notes": ["The gradient at Pd1, Pd2 and Pd3 is what is left of large parts that cancel. In our repeats of gradients over 0.3 × 10²¹ V/m² that passed our other checks, our DFT code's and VASP's sizes differed by over a quarter at 3 of 36 sites of Pd and 12 of 55 of Pt.", "At Pd1, Pd2, Pd3 and Zn, a coarser mesh of k-points may change the gradient by up to a quarter, or by 0.04 × 10²¹ V/m² where it is small.", "Where the asymmetry is near 1, Vzz's sign and axis say little."]}, "run_times": {"this_property": ["Our DFT code, r²SCAN single point with electric field gradients (11 atoms, 960 k-points): 27 s on 16 vCPUs (AMD EPYC).", "Our DFT code, r²SCAN single point with electric field gradients (11 atoms, 448 k-points): 38 s on 4 vCPUs (AMD EPYC).", "Together these used 9.7 vCPU-minutes."]}}